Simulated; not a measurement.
{"formula": "Rb2AuBrF8", "space_group": "Immm", "property": "Bader charges", "method": {"name": "r²SCAN, with Bader's analysis of the density", "program": "our DFT code", "known_error": "In our tests on over 100 crystals, our DFT code's and VASP's mean charges of an element differed by 0.01 e in the median, and by about 0.3 e at most, in perchlorates, where our DFT code's match a calculation with all the electrons."}, "notes": ["A Bader charge is not an oxidation state: in a salt it's usually smaller, and in an alloy it also counts how the atoms share the space.", "Our own script averages the atoms' charges, and gives any maximum of the density on a bond between two like atoms of a non-metal or metalloid to those atoms.", "The values leave out spin–orbit coupling.", "The remaining notes are on the crystal's structure and ground state.", "In our tests on compounds of Rh, Ir, Pd, Pt or Au with oxygen or a halogen, the gap in r²SCAN was typically 30 to 50% narrower than HSE06's, which may itself be too wide."], "structure": {"cell": {"a": 5.211, "b": 6.55, "c": 12.056}, "sites": [["Rb", "4i", 0, 0, 0.2177], ["Au", "2b", 0, 0.5, 0.5], ["Br", "2d", 0.5, 0, 0.5], ["F", "4g", 0, 0.2079, 0], ["F", "4j", 0.5, 0, 0.3407], ["F", "8l", 0, 0.2971, 0.3834]], "relaxed_in": "r²SCAN", "starting_structure": "a calculated one, made by putting other elements into a structure from the Materials Project or the Crystallography Open Database and relaxing it with the learned potential PET-OMat"}, "values": {"mean_charges_e": {"Rb": 0.93, "Au": 1.54, "Br": 1.52, "F": -0.62}, "mean_basin_volumes_Å3": {"Rb": 25.2, "Au": 16.1, "Br": 19.1, "F": 14.9}}, "ground_state": {"method": "r²SCAN", "program": "our DFT code", "energy_above_hull_meV_per_atom": 2, "magnetic_order": "none"}, "run_times": {"this_property": ["Our DFT code, r²SCAN single point with Bader charges (12 atoms, 240 k-points): 32 s on 4 vCPUs (Intel Xeon)."]}}